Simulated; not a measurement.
{"formula": "AgAu5In", "space_group": "C2/c", "property": "Bader charges", "method": {"name": "r²SCAN, with Bader's analysis of the density", "program": "our DFT code", "known_error": "In our tests on over 100 crystals, our DFT code's and VASP's mean charges of an element differed by 0.01 e in the median, and by about 0.3 e at most, in perchlorates, where our DFT code's match a calculation with all the electrons."}, "notes": ["Sites are numbered by element in the order of the structure's list, and are given only where an element's atoms differ by 0.05 e or more.", "A Bader charge is not an oxidation state: in a salt it's usually smaller, and in an alloy it also counts how the atoms share the space.", "Our own script averages the atoms' charges, and gives any maximum of the density on a bond between two like atoms of a non-metal or metalloid to those atoms.", "Electrons between the atoms, as in an electride, count as an atom's unless the density has a maximum there.", "The values leave out spin–orbit coupling."], "values": {"mean_charges_e": {"Ag": 0.25, "Au": -0.23, "In": 0.89}, "charges_of_unlike_sites_e": {"Au1": -0.34, "Au2": -0.2, "Au3": -0.2}, "mean_basin_volumes_Å3": {"Ag": 17.7, "Au": 19.9, "In": 17.5}}, "structure": {"cell": {"a": 9.635, "b": 10.844, "c": 5.608, "beta": 112.9}, "sites": [["Ag", "4c", 0.25, 0.25, 0], ["Au", "4e", 0, 0.6116, 0.25], ["Au", "8f", 0.0163, 0.1321, 0.5136], ["Au", "8f", 0.2492, 0.0209, 0.3691], ["In", "4e", 0, 0.3507, 0.25]], "relaxed_in": "r²SCAN", "starting_structure": "a calculated one from the Alexandria database"}, "ground_state": {"method": "r²SCAN", "program": "our DFT code", "energy_above_hull_meV_per_atom": 60, "magnetic_order": "none"}, "run_times": {"this_property": ["Our DFT code, r²SCAN single point with Bader charges (14 atoms, 350 k-points): 61 s on 16 vCPUs (Intel Xeon)."]}}